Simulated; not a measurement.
{"formula": "MnCr2Se2S2", "space_group": "F-43m", "property": "magnetocrystalline anisotropy and orbital moments", "method": {"name": "r²SCAN with spin–orbit coupling, by second variation with a local stand-in for r²SCAN's exchange–correlation kernel in the spins' response", "program": "dft", "known_error": "We haven't tested its orbital moments against measurements."}, "notes": ["The crystal and its order are cubic, so to second order in the coupling no direction is favoured. The fourth-order constant that is left isn't calculated.", "Orbital moments are means over a site's atoms, within atomic spheres, in second variation, and positive where parallel to the atom's spin.", "The finest k-mesh has 27 points, with 156 empty bands and a smearing of 0.05 eV.", "The remaining notes are on the crystal's structure and ground state.", "r²SCAN can choose the wrong magnetic order, or give one to a crystal that really has none."], "caution": "The crystal's structure or ground state is in some doubt; see the notes after the results.", "structure": {"cell": {"a": 10.378}, "sites": [["Mn", "4a", 0, 0, 0], ["Mn", "4c", 0.25, 0.25, 0.25], ["Cr", "16e", 0.6203, 0.6203, 0.6203], ["Se", "16e", 0.8642, 0.8642, 0.8642], ["S", "16e", 0.3864, 0.3864, 0.3864]], "relaxed_in": "r²SCAN", "starting_structure": "a calculated one from the Materials Project"}, "values": {"anisotropy_constant_MJ_per_m3": null, "spin_magnetisation_T": 0.5, "orbital_moments_μB": {"spins along a": {"Mn1": 0.01, "Mn2": 0.003, "Cr": -0.013, "Se": 0.004}}}, "measured": ["Measured on MnCr2S2Se2 (spinel, Fd-3m): saturation moment per atom 0.369 μB (1.5 K, extrapolated to zero field, magnetization)."], "ground_state": {"method": "r²SCAN", "program": "dft", "energy_above_hull_meV_per_atom": 11, "magnetic_order": "ferrimagnetic"}, "notes_on_the_results": {"notes": ["In the calculated order, spins are parallel out to 3.81 Å, and opposed in all of the Cr–Mn2 pairs at 4.29 Å and in none of the Cr–Mn1 pairs at 4.32 Å. An element's sites are numbered as they come in the structure. The real crystal's pattern can be another.", "Spin–orbit coupling is added to the collinear state by second variation. In r²SCAN the spin moments within atomic spheres are Mn1 4.10, Mn2 −4.21, Cr 2.87, Se −0.10, S −0.07 μB. Without spin–orbit coupling, and on a rough k-mesh, the gap is about 1.3 eV.", "The remaining notes are on the crystal's structure and ground state.", "Without a U, the gap in r²SCAN of a compound with moments on an open d shell can be several times too narrow."]}, "run_times": {"this_property": ["r²SCAN single point with force-theorem magnetic anisotropy (14 atoms, 3×3×3 k-mesh, spin-polarised): 55 s on 4 vCPUs (AMD EPYC)."]}}